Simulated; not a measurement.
{"formula": "LaRhIrSb2", "space_group": "P4/nmm", "property": "magnetic moments under pressure", "method": {"name": "r²SCAN, from cells of slightly less and more volume with the shape and atoms relaxed, at 0 K", "program": "dft", "known_error": "In our tests of r²SCAN on three strongly magnetic metals, the net moment's fall with pressure was within 12% of the measured one in two of them, but three times too small in YFe₂, and in 29 crystals whose d ln m/d ln V was 1 or more, another meta-GGA found no magnetic order in half, and typically differed by a factor of two in the rest."}, "notes": ["The values leave out spin–orbit coupling.", "The remaining notes are on the crystal's structure and ground state.", "The magnetic orders were compared without spin–orbit coupling, which is strong on Rh, and can change which is lowest."], "caution": "Some of these results are doubtful; see the notes after them.", "values": {"log_moment_slope_with_log_volume": 2.1, "hydrostatic_bulk_modulus_GPa": 131}, "structure": {"origin_choice": 2, "cell": {"a": 4.592, "c": 10.402}, "sites": [["La", "2c", 0.25, 0.25, 0.2487], ["Rh", "2a", 0.75, 0.25, 0], ["Ir", "2c", 0.25, 0.25, 0.6201], ["Sb", "2b", 0.75, 0.25, 0.5], ["Sb", "2c", 0.25, 0.25, 0.8707]], "relaxed_in": "r²SCAN", "starting_structure": "a calculated one from the Open Quantum Materials Database"}, "ground_state": {"method": "r²SCAN", "program": "dft", "energy_above_hull_meV_per_atom": 0, "magnetic_order": "antiferromagnetic", "kind_of_order_is_decided_in_this_method": false}, "notes_on_the_results": {"notes": ["With 2% less and more volume (steps of 0.02 in ln V), and the shape and atoms relaxed, in the same magnetic order, the pressure changes by +2.75 and −2.50 GPa, which is a bulk modulus of 131 GPa. Each 1% of volume changes a by 0.37% and c by 0.26%.", "The integral of the spin density's size, which is 0.10 μB per atom, changes by −4.31% when squeezed and by +4.10% when stretched, so d ln m/d ln V is 2.10.", "Its elastic constants didn't settle whether the structure is mechanically stable, and these results are for it with its symmetry kept.", "The remaining notes are on the crystal's structure and ground state.", "The magnetic order is undecided, since the lowest states are too close to rank with confidence. DFT often gives a metal weak moments that the real one lacks, so this one's may not be real."]}, "run_times": {"this_property": ["r²SCAN relaxation in a fixed cell, 5 runs (20 atoms, 256 k-points, spin-polarised): from 51 s (1 step) to 2.8 min (5 steps) on 16 vCPUs (Intel Xeon), summing to 8.2 min."]}}